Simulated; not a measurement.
{"formula": "Sr4Pd5P5", "space_group": "Cmcm", "property": "plasma frequency and Fermi velocity", "method": {"name": "r²SCAN", "program": "The DFT code and BoltzTraP2 26.3.1", "known_error": "In our tests on 28 metals, its plasma frequencies missed the measured ones by 13% in the median and were mostly too high, most of all in the magnets Fe and FeSn, at 1.7 and 2.6 times the measured."}, "notes": ["BoltzTraP2 interpolated the bands from 3471 irreducible k-points. The sums over the Fermi surface are at 300 K, without spin–orbit coupling. The plasma frequency is Drude's, unscreened. All electrons are taken to have one mean free path λ, which isn't calculated. Correlations that make electrons heavier are left out."], "structure": {"cell": {"a": 4.175, "b": 31.469, "c": 8.645}, "sites": [["Sr", "8f", 0, 0.1936, 0.0043], ["Sr", "8f", 0, 0.4208, -0.0006], ["Pd", "4a", 0, 0, 0], ["Pd", "4c", 0, 0.1183, 0.25], ["Pd", "4c", 0, 0.5, 0.25], ["Pd", "4c", 0, 0.7337, 0.25], ["Pd", "4c", 0, 0.8801, 0.25], ["P", "4c", 0, 0.0424, 0.25], ["P", "4c", 0, 0.2711, 0.25], ["P", "4c", 0, 0.3431, 0.25], ["P", "4c", 0, 0.6562, 0.25], ["P", "4c", 0, 0.9565, 0.25]], "relaxed_in": "r²SCAN", "starting_structure": "a measured one from the Crystallography Open Database"}, "values": {"plasma_frequency_eV": 3.16, "rms_fermi_velocity_1e5_m_per_s": 4.77, "resistivity_times_mean_free_path_1e-16_ohm_m2": 26.1, "lowest_plasma_frequency_eV": 2.21, "highest_plasma_frequency_eV": 4.27, "resistivity_times_mean_free_path_along_best_axis_1e-16_ohm_m2": 15.1, "resistivity_times_mean_free_path_along_worst_axis_1e-16_ohm_m2": 41.5}, "ground_state": {"method": "r²SCAN", "program": "dft", "energy_above_hull_meV_per_atom": 0, "magnetic_order": "none"}, "notes_on_the_results": {"notes": ["The plasma frequency is 4.27 eV along a, 2.62 along b and 2.21 along c, with a root mean square of 3.16. On their own k-mesh, these sums have 0.34 states per eV and atom at the Fermi level.", "The resistivity times λ is 15.1 × 10⁻¹⁶ Ω m² along a, 40.8 along b and 41.5 along c, with a harmonic mean of 26.1."]}, "run_times": {"this_property": ["r²SCAN single point with band energies, 18 runs (28 atoms, 120 k-points): from 34 s (bands at 40 k-points) to 3.0 min (bands at 576 k-points) on 16 vCPUs, summing to 32 min.", "BoltzTraP2, band interpolation and Boltzmann transport, 5 runs (28 atoms, 10 bands): from 3 s (221 irreducible k-points) to 13 s (1,269 irreducible k-points) on 4 vCPUs (AMD EPYC), summing to 30 s.", "BoltzTraP2, band interpolation and Boltzmann transport (28 atoms, 10 bands, 3,471 irreducible k-points): 92 s on 32 vCPUs (Intel Xeon).", "Together these used 9.5 vCPU-hours."]}}